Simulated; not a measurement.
{"material": "amorphous Si₅₇Mg₄₃ oxynitride with 40% N", "family": "silicate glasses and oxynitrides", "design": {"base": "Si", "second": "Mg", "second_percent": 43, "third": null, "third_percent": 0, "fourth": null, "fourth_percent": 0, "nitrogen": 40}, "nominal_atomic_percent": {"Mg": 18.63, "N": 22.67, "O": 34.01, "Si": 24.69}, "method": "One cell of this glass, which learned potentials quenched from the melt and DFT then relaxed. One cell's values scatter about the glass's. Springs kept the hot anions from pairing. So fast a quench leaves more disorder than a real glass has, and the composition may really crystallise or unmix. VASP then calculated the cells in r²SCAN+rVV10 at one k-point, without spin. A cell counts as relaxed if no force is over 0.15 eV/Å. A learned potential proposes how the ions follow a strain or a field, and directions in which it slides are pinned. That can leave one cell's modulus a fifth too high. The moduli are Voigt's averages, an upper bound. Neighbours are counted within 1.32 times the cation's usual distance to its three nearest anions, and their means are over the cations. The mean bond length averages each kind of bond's median. The formation energy is from the elements' crystals and molecules, whose runs had their own cutoff and k-meshes, with no correction. The electrons' responses are plain r²SCAN's. The spectrum is of independent electrons on a finer mesh, with the empty bands raised by HSE06's shift. Tauc's line is fitted where α is 30,000 to 200,000 per cm, and no gap is given where it ends well below the cells' lowest transitions. The index is at 633 nm, from ε∞ in a finite field, with that spectrum's dispersion.", "check_against_measurements": {"summary": "Against measurements on dense films and bulk glasses of oxides and oxynitrides, this method's mean error, and its root-mean-square error in a change, were: density 1% low and 5% (45 cases); Young's modulus 18% low and 21% (29 cases); index 1% high and 3% (34 cases); dielectric constant κ 3% low and 37% (76 cases); Tauc gap 13% low and 23% (31 cases, and 1 with no value). Over amorphous materials of all sorts, they were 1% high and 2% for 50 bond lengths, and 1% high and 13% for 53 coordination numbers. No formation energy or thermal conductivity was compared.", "properties": {"density": {"bar": "met", "least_change_taken_as_resolved": "12%"}, "Young's modulus": {"bar": "missed, with an error in a change of 21% (23% among films), against a bar of 11% and 64% for predicting no change", "least_change_taken_as_resolved": "26%"}, "refractive index": {"bar": "missed, with an error in a change of 4.1% among films, against a bar of 3.5% and 19% for predicting no change", "least_change_taken_as_resolved": "7%"}, "dielectric constant κ": {"bar": "missed, with an error in a change of 37% (45% among films), against a bar of 15% and 90% for predicting no change", "least_change_taken_as_resolved": "45%"}, "Tauc gap": {"bar": "missed, with an error in a change of 23%, against a bar of 9% and 39% for predicting no change", "least_change_taken_as_resolved": "26%"}, "mean bond length": {"bar": "missed, with an error in a change of 2.7% among films, against a bar of 2% and 22% for predicting no change", "least_change_taken_as_resolved": "4%"}, "mean coordination number": {"bar": "missed, with an error in a change of 13% (15% among films), against a bar of 10% and 69% for predicting no change", "least_change_taken_as_resolved": "17%"}}}, "atoms_in_the_cell": {"Mg": 18, "N": 22, "O": 33, "Si": 24}, "density_g_per_cm3": 2.762, "youngs_modulus_gpa": 129.716, "mean_coordination": 4.286, "mean_bond_length_angstrom": 1.862, "formation_energy_ev_per_atom": -2.185, "static_dielectric_constant": 7.492, "refractive_index": 1.734, "tauc_gap_ev": 5.114, "bulk_modulus_gpa": 94.886, "shear_modulus_gpa": 50.983, "electronic_dielectric_constant": 2.943, "hse06_gap_between_levels_at_gamma_ev": 4.291, "failures": [], "structure_from_the_learned_potential": {"cubic_cell_side_angstrom": 10.565, "positions_angstrom": {"Mg": [[3.991, 8.874, 8.593], [7.225, 9.387, 4.499], [10.157, 3.768, 5.62], [9.094, 2.246, 0.362], [7.603, 5.693, 10.105], [6.38, 2.842, 10.461], [0.252, 5.999, 0.805], [3.732, 8.013, 5.238], [5.483, 6.903, 3.368], [5.844, 1.918, 5.442], [0.732, 7.98, 7.084], [8.359, 6.983, 3.231], [0.595, 2.885, 8.969], [2.489, 5.782, 8.296], [10.426, 0.952, 3.027], [6.312, 3.68, 7.532], [9.492, 7.928, 9.306], [3.827, 9.22, 1.015]], "N": [[9.535, 6.8, 7.454], [5.942, 2.741, 1.981], [0.8, 7.96, 0.187], [3.266, 2.922, 0.759], [0.283, 9.398, 8.477], [3.355, 4.907, 3.934], [4.964, 7.921, 10.074], [4.297, 0.37, 2.132], [1.973, 2.765, 5.685], [1.847, 5.175, 1.65], [5.923, 5.354, 0.568], [0.137, 7.382, 5.18], [6.925, 5.411, 3.161], [0.488, 9.561, 2.801], [2.465, 3.628, 8.541], [10.117, 7.196, 2.374], [2.13, 7.241, 3.758], [8.798, 5.228, 5.202], [8.472, 0.988, 1.966], [2.542, 6.139, 6.276], [6.54, 0.71, 3.948], [4.044, 6.995, 1.853]], "O": [[10.258, 1.674, 4.856], [9.237, 9.364, 0.628], [7.722, 4.776, 8.348], [5.156, 8.931, 4.009], [8.058, 3.041, 3.661], [0.39, 1.368, 7.368], [4.996, 6.499, 5.28], [7.463, 1.535, 9.68], [6.215, 9.844, 8.645], [6.453, 1.612, 7.25], [0.908, 4.709, 4.485], [7.727, 8.848, 2.717], [4.211, 3.996, 6.487], [7.626, 7.678, 9.716], [1.801, 0.031, 5.651], [6.679, 9.778, 0.579], [8.589, 0.088, 7.811], [4.308, 0.595, 5.015], [3.514, 1.405, 7.301], [0.409, 3.323, 0.376], [10.219, 4.076, 7.657], [10.188, 1.277, 9.663], [3.624, 5.459, 9.934], [3.605, 2.518, 3.493], [3.732, 9.289, 6.726], [7.937, 3.891, 0.831], [8.036, 7.789, 5.136], [5.08, 3.314, 9.166], [6.496, 3.768, 5.532], [1.281, 2.766, 2.813], [2.206, 7.702, 8.478], [9.627, 5.747, 9.79], [2.781, 9.75, 9.941]], "Si": [[5.006, 10.537, 3.602], [10.472, 8.632, 1.442], [4.662, 6.435, 0.345], [1.436, 6.174, 4.984], [9.288, 5.287, 8.213], [2.842, 6.068, 2.643], [0.549, 8.008, 3.561], [4.231, 2.109, 2.04], [3.659, 3.746, 9.809], [6.655, 4.449, 1.774], [3.894, 5.339, 5.496], [7.268, 1.824, 2.871], [7.147, 0.672, 8.359], [0.914, 1.397, 5.831], [1.67, 3.547, 1.361], [3.006, 2.975, 7.07], [10.109, 0.325, 8.39], [3.334, 0.19, 6.229], [7.527, 4.426, 4.469], [9.119, 6.776, 5.808], [1.523, 8.818, 9.524], [7.989, 9.937, 1.535], [6.437, 8.73, 9.901], [2.294, 3.472, 4.036]]}}, "structure_relaxed_by_dft": {"cubic_cell_side_angstrom": 10.541, "positions_angstrom": {"Mg": [[3.973, 8.86, 8.577], [7.22, 9.387, 4.505], [10.103, 3.745, 5.589], [9.065, 2.254, 0.36], [7.595, 5.679, 10.095], [6.363, 2.849, 10.426], [0.251, 5.978, 0.813], [3.738, 7.972, 5.243], [5.489, 6.929, 3.356], [5.782, 1.948, 5.414], [0.751, 7.981, 7.064], [8.348, 6.962, 3.239], [0.578, 2.871, 8.95], [2.452, 5.767, 8.287], [10.41, 0.962, 3.007], [6.295, 3.672, 7.507], [9.484, 7.901, 9.294], [3.83, 9.188, 1.014]], "N": [[9.538, 6.781, 7.446], [5.928, 2.737, 1.973], [0.799, 7.932, 0.184], [3.256, 2.918, 0.751], [0.283, 9.379, 8.458], [3.349, 4.891, 3.933], [4.954, 7.894, 10.036], [4.282, 0.366, 2.121], [1.973, 2.736, 5.67], [1.845, 5.161, 1.663], [5.901, 5.328, 0.554], [0.155, 7.367, 5.177], [6.9, 5.415, 3.147], [0.491, 9.541, 2.8], [2.449, 3.615, 8.521], [10.104, 7.183, 2.378], [2.14, 7.222, 3.752], [8.781, 5.24, 5.174], [8.45, 0.982, 1.968], [2.568, 6.111, 6.271], [6.513, 0.723, 3.939], [4.041, 6.986, 1.842]], "O": [[10.221, 1.66, 4.841], [9.217, 9.34, 0.626], [7.695, 4.771, 8.332], [5.142, 8.909, 4.012], [8.044, 3.054, 3.647], [0.384, 1.374, 7.359], [5.013, 6.469, 5.271], [7.442, 1.546, 9.639], [6.199, 9.825, 8.614], [6.427, 1.611, 7.203], [0.908, 4.688, 4.49], [7.692, 8.823, 2.713], [4.213, 3.946, 6.467], [7.616, 7.66, 9.695], [1.775, 0.004, 5.658], [6.656, 9.758, 0.571], [8.567, 0.095, 7.772], [4.272, 0.591, 5.001], [3.493, 1.378, 7.306], [0.399, 3.33, 0.371], [10.182, 4.053, 7.63], [10.158, 1.268, 9.657], [3.606, 5.452, 9.902], [3.604, 2.517, 3.483], [3.732, 9.251, 6.714], [7.925, 3.89, 0.828], [8.04, 7.801, 5.141], [5.065, 3.313, 9.125], [6.478, 3.777, 5.512], [1.277, 2.748, 2.805], [2.205, 7.687, 8.46], [9.61, 5.728, 9.776], [2.78, 9.739, 9.926]], "Si": [[4.986, 10.514, 3.594], [10.456, 8.612, 1.439], [4.65, 6.417, 0.333], [1.455, 6.154, 4.984], [9.265, 5.273, 8.197], [2.851, 6.053, 2.641], [0.563, 7.991, 3.561], [4.223, 2.101, 2.026], [3.647, 3.736, 9.778], [6.637, 4.442, 1.769], [3.914, 5.306, 5.49], [7.251, 1.83, 2.865], [7.123, 0.677, 8.319], [0.903, 1.386, 5.82], [1.666, 3.538, 1.355], [2.994, 2.95, 7.061], [10.082, 0.323, 8.375], [3.316, 0.172, 6.221], [7.506, 4.44, 4.453], [9.112, 6.772, 5.808], [1.521, 8.803, 9.508], [7.966, 9.912, 1.53], [6.419, 8.709, 9.869], [2.286, 3.456, 4.031]]}}, "run_times": ["melt and quench on the learned potential PET-MAD-S 1.6 (with VASP's single points, to correct its pressure), 6 runs (97 atoms): 4,714 to 6,006 s each on 4 vCPUs (AMD EPYC).", "r²SCAN+rVV10 relaxation in VASP, 6 runs (97 atoms): 210 to 728 s each on 16 vCPUs (AMD EPYC).", "r²SCAN response to a field in VASP, 4 runs (97 atoms): 325 to 1,159 s each on 16 vCPUs (AMD EPYC, Intel Xeon).", "r²SCAN+rVV10 force constants in VASP, 4 runs (97 atoms): 460 to 1,167 s each on 16 vCPUs (AMD EPYC).", "r²SCAN+rVV10 elastic constants in VASP, 6 runs (97 atoms): 640 to 1,155 s each on 16 vCPUs (AMD EPYC, Intel Xeon).", "HSE06 levels in VASP, 4 runs (97 atoms): 117 to 160 s each on 16 vCPUs (AMD EPYC).", "r²SCAN optical spectrum in VASP, 4 runs (97 atoms): 509 to 1,006 s each on 16 vCPUs (AMD EPYC, Intel Xeon)."]}